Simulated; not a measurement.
{"formula": "Cs2BaCd2S4", "space_group": "C2/m", "property": "Bader charges", "method": {"name": "r²SCAN+rVV10, with Bader's analysis of the density", "program": "our DFT code", "known_error": "In our tests on over 100 crystals, our DFT code's and VASP's mean charges of an element differed by 0.01 e in the median, and by about 0.3 e at most, in perchlorates, where our DFT code's match a calculation with all the electrons."}, "notes": ["Sites are numbered by element in the order of the structure's list, and are given only where an element's atoms differ by 0.05 e or more.", "A Bader charge is not an oxidation state: in a salt it's usually smaller, and in an alloy it also counts how the atoms share the space.", "Our own script averages the atoms' charges, and gives any maximum of the density on a bond between two like atoms of a non-metal or metalloid to those atoms.", "The remaining notes are on the crystal's structure and ground state.", "The gap in r²SCAN+rVV10 is typically 20 to 30% too narrow, by our tests."], "values": {"mean_charges_e": {"Cs": 0.81, "Ba": 1.45, "Cd": 0.82, "S": -1.17}, "charges_of_unlike_sites_e": {"S1": -1.11, "S2": -1.24}, "mean_basin_volumes_Å3": {"Cs": 38.6, "Ba": 26.3, "Cd": 20.0, "S": 34.2}}, "structure": {"cell": {"a": 16.767, "b": 4.356, "c": 8.27, "beta": 110.31}, "sites": [["Cs", "4i", 0.1266, 0, 0.542], ["Ba", "2a", 0, 0, 0], ["Cd", "4i", 0.3283, 0, 0.0274], ["S", "4i", 0.2075, 0, 0.1626], ["S", "4i", 0.4733, 0, 0.244]], "relaxed_in": "r²SCAN+rVV10", "starting_structure": "a calculated one from the Alexandria database"}, "ground_state": {"method": "r²SCAN+rVV10", "program": "our DFT code", "energy_above_hull_meV_per_atom": 11, "magnetic_order": "none"}, "run_times": {"this_property": ["Our DFT code, r²SCAN+rVV10 single point with Bader charges (9 atoms, 144 k-points): 45 s on 4 vCPUs (Intel Xeon)."]}}